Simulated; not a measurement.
{"formula": "C4H10N4Si", "space_group": "P2_1", "property": "band gap", "method": {"name": "HSE06, without phonons or spin–orbit coupling, but for the values that name the coupling", "program": "dft", "known_error": "In our tests on crystals of molecules or rare-gas atoms, HSE06's gap was 2 to 4.6 eV narrower than our G₀W₀'s and 3.8 narrower than one measured band gap, though 0.3 above one edge of absorption."}, "notes": ["Coordinates of k are in the reciprocal axes of the conventional cell."], "structure": {"cell": {"a": 5.889, "b": 10.389, "c": 6.333, "beta": 104.61}, "sites": [["Si", "2a", 0.0648, -0.0021, 0.1986], ["C", "2a", 0.0807, 0.3439, 0.7688], ["C", "2a", 0.1077, 0.644, 0.7802], ["C", "2a", 0.2065, -0.0009, 0.9688], ["C", "2a", 0.4523, 0.915, 0.5547], ["N", "2a", 0.3146, 0.0064, 0.4387], ["N", "2a", 0.3709, 0.4687, 0.3024], ["N", "2a", 0.4023, 0.5969, 0.3329], ["N", "2a", 0.4117, 0.1207, 0.5135], ["H", "2a", -0.0016, 0.2306, 0.2225], ["H", "2a", 0.036, 0.7618, 0.2327], ["H", "2a", 0.141, 0.3414, 0.6193], ["H", "2a", 0.0736, -0.0058, 0.8138], ["H", "2a", 0.1683, 0.6419, 0.6308], ["H", "2a", 0.2331, 0.3321, 0.9075], ["H", "2a", 0.2595, 0.6499, 0.9207], ["H", "2a", 0.323, 0.9162, 0.9796], ["H", "2a", 0.3105, 0.0862, -0.0298], ["H", "2a", 0.4236, 0.813, 0.5319]], "relaxed_in": "r²SCAN+rVV10", "starting_structure": "a measured one from the Crystallography Open Database"}, "values": {"band_gap_eV": 6.83, "gap_type": "direct", "valence_top_at": "zone-boundary point k = (0.5, 0, −0.5)", "conduction_bottom_at": "zone-boundary point k = (0.5, 0, −0.5)", "least_direct_gap_eV": 6.83, "band_gap_with_spin_orbit_eV": 6.82}, "ground_state": {"method": "r²SCAN+rVV10", "program": "dft", "energy_above_hull_meV_per_atom": 299, "band_gap_eV": 5.56, "magnetic_order": "none"}, "notes_on_the_results": {"notes": ["The conduction bands are as low at a point near k = (0.33, 0, −0.33), to within 0.01 eV.", "The gap with spin–orbit coupling is HSE06's, less the 0.01 eV that the coupling takes from the gap in r²SCAN on this structure.", "The remaining notes are on the crystal's structure and ground state.", "Its volume ends 6% smaller than in the measured structure from which it began. The calculation leaves out thermal and zero-point expansion."]}, "run_times": {"this_property": ["HSE06 single point with band energies (38 atoms, 12 k-points, bands at 8 k-points): 17 s on 16 vCPUs (AMD EPYC).", "r²SCAN single point (38 atoms, 36 k-points): 17 s on 4 vCPUs (AMD EPYC).", "r²SCAN single point (38 atoms, 100 k-points): 14 s on 16 vCPUs (AMD EPYC).", "r²SCAN single point with band energies, 2 runs (38 atoms, 36 k-points): 12 s (bands at 88 k-points) and 12 s (bands at 21 k-points) on 16 vCPUs (AMD EPYC).", "r²SCAN+SOC single point with band energies (38 atoms, 36 k-points, with a search for the band edges over many further k-points): 70 s on 16 vCPUs (AMD EPYC).", "Together these used 34 vCPU-minutes.", "Of these, the runs added for a study of the band edges with spin–orbit coupling (methods run: r²SCAN, r²SCAN+SOC) used 30 vCPU-minutes.", "A calculation may also rest on runs that weren't added for it."]}}